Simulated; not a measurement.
{"series": "Zn on C's site in diamond, at each charge, as a scatterer of heat", "what_changes": "the charge", "about": "These values are gathered from the members' own records, and the series may have further members that aren't given here. A pair of members is compared in the methods that have both. The methods disagree on it if two put it in opposite orders, each by more than any stated margin, and it's otherwise too close to tell if one is within that margin. Signs are counted likewise. A percentage is null where the mean size is within the margin. Agreement between methods doesn't show that they're right.", "quantities": [{"quantity": "the thermal resistivity that 1e20 defects per cm³ add at 300 K, in m K/kW", "methods_and_checks": ["Each value is from VASP's force constants in that method, our T-matrix for one defect, and phono3py's Boltzmann equation, with our own sum over the three lowest branches. HSE06 and PBEsol take part of their force constants from r²SCAN, so the three aren't independent. Scattering by free carriers is left out, and for dopants that give them the measured added resistivity is typically four times r²SCAN's. For other impurities r²SCAN's is typically off by a factor of 1.6, either way. Both missed our pass mark of 1.5. Defects nearly always lower the conductivity, so the tally of signs says little here."], "members": [{"member": "a charge of +1", "r²SCAN": 1.35, "HSE06": 1.24, "PBEsol": 1.33}, {"member": "a charge of 0", "note": "It's rough in every method, for a reason that its own record gives.", "r²SCAN": 2.73, "HSE06": 2.43, "PBEsol": 2.93}, {"member": "a charge of −2", "r²SCAN": 1.45, "HSE06": 1.32, "PBEsol": 1.43}], "agreement": {"all methods": {"on_each_member's_sign": {"agree": 3, "disagree": 0}, "on_each_pair's_order": {"agree": 3, "disagree": 0}}, "HSE06 against r²SCAN": {"on_each_member's_sign": {"agree": 3, "disagree": 0}, "on_each_pair's_order": {"agree": 3, "disagree": 0}, "mean_difference": -0.18, "mean_absolute_difference_as_percent_of_the_mean_size": 9.8, "mean_absolute_difference_in_changes_between_members_as_percent_of_their_mean_size": 13.8}, "PBEsol against r²SCAN": {"on_each_member's_sign": {"agree": 3, "disagree": 0}, "on_each_pair's_order": {"agree": 3, "disagree": 0}, "mean_difference": 0.0533, "mean_absolute_difference_as_percent_of_the_mean_size": 4.3, "mean_absolute_difference_in_changes_between_members_as_percent_of_their_mean_size": 15.9}}}, {"quantity": "the fall in the conductivity, as a mean over directions, at 300 K with 1e20 defects per cm³, in per cent", "methods_and_checks": ["Each value is from VASP's force constants in that method, our T-matrix for one defect, and phono3py's Boltzmann equation, with our own sum over the three lowest branches. HSE06 and PBEsol take part of their force constants from r²SCAN, so the three aren't independent. Scattering by free carriers is left out, and for dopants that give them the measured added resistivity is typically four times r²SCAN's. For other impurities r²SCAN's is typically off by a factor of 1.6, either way. Both missed our pass mark of 1.5. Defects nearly always lower the conductivity, so the tally of signs says little here."], "members": [{"member": "a charge of +1", "r²SCAN": 75.2, "HSE06": 75.7, "PBEsol": 74.7}, {"member": "a charge of 0", "note": "It's rough in every method, for a reason that its own record gives.", "r²SCAN": 86.0, "HSE06": 85.9, "PBEsol": 86.7}, {"member": "a charge of −2", "r²SCAN": 76.5, "HSE06": 76.9, "PBEsol": 76.0}], "agreement": {"margin": 1.0, "all methods": {"on_each_member's_sign": {"agree": 3, "disagree": 0}, "on_each_pair's_order": {"agree": 3, "disagree": 0}}, "HSE06 against r²SCAN": {"on_each_member's_sign": {"agree": 3, "disagree": 0}, "on_each_pair's_order": {"agree": 3, "disagree": 0}, "mean_difference": 0.267, "mean_absolute_difference_as_percent_of_the_mean_size": 0.4, "mean_absolute_difference_in_changes_between_members_as_percent_of_their_mean_size": 5.6}, "PBEsol against r²SCAN": {"on_each_member's_sign": {"agree": 3, "disagree": 0}, "on_each_pair's_order": {"agree": 3, "disagree": 0}, "mean_difference": -0.1, "mean_absolute_difference_as_percent_of_the_mean_size": 0.7, "mean_absolute_difference_in_changes_between_members_as_percent_of_their_mean_size": 11.1}}}, {"quantity": "the guest's mean stiffness against being moved alone, as a change in per cent from that of the atom that it replaces", "methods_and_checks": ["Each value is from VASP's force constants in that method, our T-matrix for one defect, and phono3py's Boltzmann equation, with our own sum over the three lowest branches. HSE06 and PBEsol take part of their force constants from r²SCAN, so the three aren't independent. Scattering by free carriers is left out, and for dopants that give them the measured added resistivity is typically four times r²SCAN's. For other impurities r²SCAN's is typically off by a factor of 1.6, either way. Both missed our pass mark of 1.5."], "members": [{"member": "a charge of +1", "r²SCAN": -36.0, "HSE06": -39.0, "PBEsol": -34.0}, {"member": "a charge of 0", "note": "It's rough in every method, for a reason that its own record gives.", "r²SCAN": -36.0, "HSE06": -39.0, "PBEsol": -36.0}, {"member": "a charge of −2", "r²SCAN": -18.0, "HSE06": -21.0, "PBEsol": -18.0}], "agreement": {"margin": 2.0, "all methods": {"on_each_member's_sign": {"agree": 3, "disagree": 0}, "on_each_pair's_order": {"agree": 2, "disagree": 0, "too_close_to_tell": 1}}, "HSE06 against r²SCAN": {"on_each_member's_sign": {"agree": 3, "disagree": 0}, "on_each_pair's_order": {"agree": 2, "disagree": 0, "too_close_to_tell": 1}, "mean_difference": -3.0, "mean_absolute_difference_as_percent_of_the_mean_size": 10.0, "mean_absolute_difference_in_changes_between_members_as_percent_of_their_mean_size": 0.0}, "PBEsol against r²SCAN": {"on_each_member's_sign": {"agree": 3, "disagree": 0}, "on_each_pair's_order": {"agree": 2, "disagree": 0, "too_close_to_tell": 1}, "mean_difference": 0.667, "mean_absolute_difference_as_percent_of_the_mean_size": 2.2, "mean_absolute_difference_in_changes_between_members_as_percent_of_their_mean_size": 11.1}}}]}